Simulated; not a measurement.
{"formula": "TaNbWMo3", "space_group": "P2_1/m", "property": "plasma frequency and Fermi velocity", "method": {"name": "r²SCAN", "program": "The DFT code and BoltzTraP2 26.3.1", "known_error": "In our tests on 28 metals, its plasma frequencies missed the measured ones by 13% in the median and were mostly too high, most of all in the magnets Fe and FeSn, at 1.7 and 2.6 times the measured."}, "notes": ["BoltzTraP2 interpolated the bands from 2114 irreducible k-points. The sums over the Fermi surface are at 300 K, without spin–orbit coupling. The plasma frequency is Drude's, unscreened. All electrons are taken to have one mean free path λ, which isn't calculated. Correlations that make electrons heavier are left out."], "structure": {"cell": {"a": 7.167, "b": 3.192, "c": 9.053, "beta": 108.48}, "sites": [["Ta", "2e", 0.164, 0.25, 0.2881], ["Nb", "2e", 0.4929, 0.25, 0.6264], ["W", "2e", 0.5006, 0.25, 0.1216], ["Mo", "2e", 0.1691, 0.25, 0.7953], ["Mo", "2e", 0.8337, 0.25, 0.962], ["Mo", "2e", 0.8398, 0.25, 0.4566]], "relaxed_in": "r²SCAN", "starting_structure": "a calculated one from the Alexandria database"}, "values": {"plasma_frequency_eV": 6.49, "rms_fermi_velocity_1e5_m_per_s": 7.5, "resistivity_times_mean_free_path_1e-16_ohm_m2": 9.38, "lowest_plasma_frequency_eV": 6.17, "highest_plasma_frequency_eV": 6.97, "resistivity_times_mean_free_path_along_best_axis_1e-16_ohm_m2": 8.24, "resistivity_times_mean_free_path_along_worst_axis_1e-16_ohm_m2": 10.5}, "ground_state": {"method": "r²SCAN", "program": "dft", "energy_above_hull_meV_per_atom": 47, "magnetic_order": "none"}, "notes_on_the_results": {"notes": ["The plasma frequency is 6.97 eV along b, 6.30 at 9° from the normal to the bc plane and 6.17 at 9° from c, with a root mean square of 6.49. On their own k-mesh, these sums have 0.47 states per eV and atom at the Fermi level.", "The resistivity times λ is 8.24 × 10⁻¹⁶ Ω m² along b, 9.70 at 2° from the normal to the bc plane and 10.5 at 2° from c, with a harmonic mean of 9.38."]}, "run_times": {"this_property": ["r²SCAN single point with band energies, 8 runs (12 atoms, 216 k-points): from 14 s (bands at 320 k-points) to 45 s (bands at 1,057 k-points) on 16 vCPUs (AMD EPYC), summing to 3.6 min.", "BoltzTraP2, band interpolation and Boltzmann transport, 4 runs (12 atoms, 11 bands): from 9 s (288 irreducible k-points) to 33 s (2,114 irreducible k-points) on 4 vCPUs (AMD EPYC), summing to 67 s.", "Together these used 62 vCPU-minutes."]}}